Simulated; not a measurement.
{"formula": "BaNiSn2Ge", "space_group": "I4mm", "property": "optical response and colour of a metal", "method": {"name": "r²SCAN", "program": "dft", "known_error": "In our tests on 21 metals, its reflectance near 633 nm missed the measured one by 4 percentage points in the median, but by 19 to 28 in copper, TiN and AuAl₂, and in an earlier test by 38 in VN."}, "notes": ["The spectrum is that of independent particles, without local fields or spin–orbit coupling. The free electrons' damping isn't calculated, but taken as 0.1 eV. The transitions between bands are smeared by 0.1 eV, and their lifetimes, which would smooth peaks and dips, are left out.", "A reflectance is a flat surface's at normal incidence, and the colour is that of its mirror reflection in daylight. They and ε are means over polarisations. The film is free-standing and has that mean ε, and the sunlight is AM1.5G. The sphere is far smaller than the wavelength, and a value for a range is a mean over photon energy.", "The lowest plasmon is taken as the first energy at which ε₁ rises through zero with an ε₂ under 2, or under 5 if that zero is sharp. The strongest peak of energy loss can lie far higher. Over 8 eV ε₁ often grazes zero, so the plasmon can be many eV wide, and another zero could have counted. Its energy hasn't been tested against measurement."], "values": {"unscreened_plasma_energy_of_free_electrons_eV": 3.91, "least_unscreened_plasma_energy_over_polarisations_eV": 3.49, "polarisation_of_plasmon_and_onset": "across c", "lowest_plasmon_eV": 12.25, "interband_onset_eV": null, "reflectance_percent": {"450 nm": 54, "550 nm": 57, "633 nm": 59, "650 nm": 59}, "permittivity_at_633_nm": {"ε1": -2.4, "ε2": 25}, "interband_ε2": {"0.5 eV": 72, "0.75 eV": 38, "1 eV": 26, "1.25 eV": 20, "1.5 eV": 25, "2 eV": 24, "3 eV": 14, "5 eV": 6.8}, "plasmonic_quality_−ε1/ε2_at_633_nm": 0.09, "colour_CIELAB": {"L*": 80, "a*": 1, "b*": 3, "C*": 3}, "sunlight_absorbed_by_an_opaque_piece_percent": 41, "daylight_through_a_10_nm_film_percent": 21, "width_of_hyperbolic_range_eV": 0.0, "absorption_of_a_small_sphere_in_water_um2_per_um3": {"400 to 700 nm": 15, "700 to 1350 nm": 5.1}, "mean_interband_ε2_from_800_to_2500_nm": 32}, "structure": {"cell": {"a": 4.701, "c": 10.723}, "sites": [["Ba", "2a", 0, 0, 0], ["Ni", "2a", 0, 0, 0.3521], ["Sn", "4b", 0, 0.5, 0.2469], ["Ge", "2a", 0, 0, 0.5737]], "relaxed_in": "r²SCAN", "starting_structure": "a calculated one from the Open Quantum Materials Database"}, "ground_state": {"method": "r²SCAN", "program": "dft", "energy_above_hull_meV_per_atom": 48, "magnetic_order": "none"}, "notes_on_the_results": {"notes": ["The free electrons' plasma energy is 3.91 eV (4.1 across c and 3.5 along c). The plasmon is given for light polarised across c, where the crystal conducts best. That polarisation's ε₁ first rises through zero at 1.40 eV, but with an ε₂ of 21 that is too damped to count as a plasmon. The lowest zero that is sharp, or has little loss, is the plasmon at 12.25 eV.", "Up to 8 eV, the mean ε₂ of the transitions between bands has a local peak of 27 at 1.8 eV. For light polarised across c, the ε₂ of the transitions between bands is already over 1 at 0.3 eV, the lowest energy that is looked at, so no onset is given. A clear window, in which it stays under 1 just above the plasmon, is looked for only where the plasmon lies under 5 eV.", "At 633 nm, by axis, ε is −3.6 + 23i across c and 0.19 + 30i along c.", "The absorption of a small sphere of it in water has no strong, clear peak between 0.5 and 5 eV, but rises to 77 μm² per μm³ by 5 eV. The sphere's plasmon needs ε₁ near −3.5 and a small ε₂.", "From 0.73 eV to 1.39 eV, ε₁ is negative for one polarisation and positive for another, and that is the widest of several such stretches. But to count as hyperbolic it has to be larger in size than ε₂ in both, and no such range is 0.05 eV wide. Within that stretch it comes nearest at 1.08 eV, where ε is −17 + 24i across c and 12 + 17i along c."]}, "run_times": {"this_property": ["r²SCAN single point with independent-particle optics (5 atoms, 512 k-points, 80 bands, k·p interpolation between the k-points): 81 s on 4 vCPUs (AMD EPYC)."]}}